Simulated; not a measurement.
{"formula": "Fr2NaAlF6", "space_group": "R-3m", "property": "electric field gradients and quadrupole couplings", "method": {"name": "r²SCAN", "program": "dft", "known_error": "In our tests on 74 crystals, 83 quadrupole couplings of various elements lay typically 10% from the measured ones, and within 25% four times in five, though small ones can be far off."}, "notes": ["The gradients are for atoms at rest. Vzz is the tensor's principal value of largest size. A coupling is the size of eQVzz/h, for the isotope's tabulated quadrupole moment Q (Stone, IAEA, INDC(NDS)-0833, 2021). A site's number counts its element's sites in the structure's order.", "We haven't compared a gradient at Fr1 and Fr2 with measurement, so the known error doesn't cover it.", "The values leave out spin–orbit coupling.", "The remaining notes are on the crystal's structure and ground state.", "Nearly all the compounds of Fr from which the hull is built are copies of like elements' compounds, so a missing competing phase is likelier than usual.", "The gap of a halide in r²SCAN is typically 25 to 35% too narrow, by our tests.", "With spin–orbit coupling a gap in r²SCAN is usually too narrow, so it needn't be nearer the real one than the gap without."], "structure": {"cell": {"a": 6.284, "c": 30.042}, "sites": [["Fr", "6c", 0, 0, 0.1282], ["Fr", "6c", 0, 0, 0.2808], ["Na", "6c", 0, 0, 0.4021], ["Al", "3a", 0, 0, 0], ["Al", "3b", 0, 0, 0.5], ["F", "18h", 0.1338, 0.8662, 0.4637], ["F", "18h", 0.1392, 0.8608, 0.0346]], "relaxed_in": "r²SCAN", "starting_structure": "a guess, made by putting other elements into another crystal's structure, with its cell estimated from like compounds, by learned potentials and a fit to DFT's volumes"}, "values": {"sites": {"Fr1": {"Vzz_1e21_V_per_m2": 0.78, "asymmetry": 0.0}, "Fr2": {"Vzz_1e21_V_per_m2": 8.82, "asymmetry": 0.0}, "Na": {"Vzz_1e21_V_per_m2": -0.22, "asymmetry": 0.0, "isotope": "23Na", "quadrupole_coupling_size_MHz": 0.548, "highest_NQR_line_MHz": 0.274}, "Al1": {"Vzz_1e21_V_per_m2": 0.26, "asymmetry": 0.0, "Vzz_axis": "along c", "isotope": "27Al", "quadrupole_coupling_size_MHz": 0.92, "highest_NQR_line_MHz": 0.276}, "Al2": {"Vzz_1e21_V_per_m2": -0.41, "asymmetry": 0.0, "Vzz_axis": "along c", "isotope": "27Al", "quadrupole_coupling_size_MHz": 1.45, "highest_NQR_line_MHz": 0.436}, "F1": {"Vzz_1e21_V_per_m2": 5.94, "asymmetry": 0.17}, "F2": {"Vzz_1e21_V_per_m2": 6.97, "asymmetry": 0.01}}}, "ground_state": {"method": "r²SCAN", "program": "dft", "energy_above_hull_meV_per_atom": 0, "magnetic_order": "none"}, "notes_on_the_results": {"notes": ["By Löwdin's projections, Al1's p orbital along the axis of Vzz holds 0.39 electrons, and the two across it 0.39 each on average; Al2's p orbital along the axis of Vzz holds 0.40 electrons, and the two across it 0.40 each on average. These counts move charge from anions to cations, so they compare only between sites with like neighbours, and to about 0.03 electron. In our tests an imbalance of under 0.2 electron followed the gradient poorly."]}, "run_times": {"this_property": ["r²SCAN single point with electric field gradients (20 atoms, 108 k-points): 12 s on 4 vCPUs (AMD EPYC).", "r²SCAN single point (20 atoms, 108 k-points): 21 s on 4 vCPUs (Intel Xeon).", "Together these used 2.2 vCPU-minutes."]}}